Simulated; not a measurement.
{"formula": "Hf4AuInC2", "space_group": "P-6m2", "property": "Mössbauer parameters", "of": {"nucleus": "197Au"}, "method": {"name": "r²SCAN", "program": "dft", "known_error": "Those of linear gold(I) were 11 to 38% too small, and those of square-planar gold(III) up to 1.9 mm/s off, most of all where the measured one is near zero."}, "notes": ["Spin–orbit coupling is left out, which can move the gradients at and beside Hf, Au and In. In our tests it moved some heavy elements' by next to nothing, and Bi's in Bi₂Se₃ by over half.", "The line was fitted to shifts from −1.47 to +2.45 mm/s, so one outside that range may be further off."], "structure": {"cell": {"a": 3.296, "c": 14.435}, "sites": [["Hf", "2g", 0, 0, 0.328], ["Hf", "2h", "1/3", "2/3", 0.1547], ["Au", "1a", 0, 0, 0], ["In", "1d", "1/3", "2/3", 0.5], ["C", "2i", "2/3", "1/3", 0.2438]], "relaxed_in": "r²SCAN", "starting_structure": "a calculated one from the Open Quantum Materials Database"}, "values": {"sites": {"Au": {"isomer_shift_mm_per_s": null, "quadrupole_splitting_mm_per_s": -4.53, "Vzz_1e21_V_per_m2": -42.7, "asymmetry": 0, "Vzz_axis": "along c"}}}, "ground_state": {"method": "r²SCAN", "program": "dft", "energy_above_hull_meV_per_atom": 55, "magnetic_order": "none"}, "notes_on_the_results": {"notes": ["The parameters are for atoms at rest. Velocities are for the γ ray of 77.3 keV. The splitting has the sign of eQVzz, for the ground level's tabulated quadrupole moment Q of +547 mb (Stone, IAEA, INDC(NDS)-0833, 2021).", "At Au the isomer shift comes out as +5.84 mm/s.", "By Löwdin's projections in the DFT code, Au's d orbitals hold 9.56 electrons, and dxy + dx²−y² − (dxz + dyz)/2 − dz² is +0.08, with z along the axis of Vzz. These counts move charge from anions to cations, so they compare only between sites with like neighbours, and to about 0.03 electron. A positive imbalance makes Vzz more positive, but uneven p orbitals, which aren't counted, often outweigh it.", "The isomer shift is against a source in Pt, from the density at the nucleus by a straight line that is fitted to the measured shifts of 12 sites. It misses those by nearly a fifth of their range, so the shift isn't given as a value."]}, "run_times": {"this_property": ["r²SCAN single point with electric field gradients (8 atoms, 3,750 k-points): 2.3 min on 4 vCPUs (Intel Xeon).", "r²SCAN single point with electric field gradients on a coarser k-mesh as a check (8 atoms, 1,805 k-points): 76 s on 4 vCPUs (Intel Xeon).", "r²SCAN single point (8 atoms, 900 k-points): 38 s on 4 vCPUs (AMD EPYC).", "Together these used 17 vCPU-minutes."]}}